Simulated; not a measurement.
{"formula": "SrNiSi", "space_group": "Pnma", "property": "relaxed structure and formation energy", "method": {"name": "r²SCAN", "program": "dft", "known_error": "On alloys and other crystals with few anions or none in our tests, it missed measured formation enthalpies by 0.05 eV per atom and volumes by 1.5% on average. Its competing phases and elements may have used any of our builds. Put on one zero, their energies agreed within 0.13 meV per atom in nine of ten, but about one magnetic run in fifty ended in another state."}, "notes": ["A learned potential took the relaxation's first steps, and DFT finished it. No distortion of lower symmetry was looked for, except any that an order of spins or orbitals brings, so the crystal may be unstable against one.", "The hull is built from a list of measured and predicted phases of these elements, in the same method. Most of those were relaxed by a learned potential and then loosely by DFT, which in a few left the potential's cell as it was.", "In our tests the cohesive energies of 22 transition metals missed by 0.4 eV per atom on average, and a compound carries its elements' errors in proportion.", "The states at the Fermi level are averaged over about 0.1 eV.", "The formation energy is relative to fcc Sr (ferromagnetic in r²SCAN, unlike the real metal; the moments lower that metal by about 8 meV per Sr atom), ferromagnetic fcc Ni and diamond Si."], "structure": {"cell": {"a": 5.713, "b": 4.074, "c": 11.338}, "sites": [["Sr", "4c", 0.1172, 0.25, 0.146], ["Ni", "4c", 0.0991, 0.25, 0.4545], ["Si", "4c", 0.3732, 0.25, 0.8792]], "relaxed_in": "r²SCAN", "before_relaxation": {"source": "a guess, made by putting other elements into another crystal's structure, and relaxing or resizing it with learned potentials", "space_group": "Pnma", "cell": {"a": 5.693, "b": 4.078, "c": 11.325}, "sites": [["Sr", "4c", 0.1197, 0.25, 0.1447], ["Ni", "4c", 0.0999, 0.25, 0.4548], ["Si", "4c", 0.3735, 0.25, 0.8794]]}}, "values": {"formation_energy_eV_per_atom": -0.539, "energy_above_hull_meV_per_atom": 13, "cohesive_energy_eV_per_atom": 4.24, "band_gap_eV": 0.0, "states_at_fermi_level_per_eV_per_atom": 0.52, "unenhanced_sommerfeld_coefficient_mJ_per_K2_per_mol_of_atoms": 1.24, "density_g_per_cm3": 4.39, "volume_Å3_per_atom": 21.99, "magnetic_order": "none", "dimensions_of_bonding": 3, "is_polar": false, "nearest_neighbours_Å": {"Ni–Si": 2.21, "Sr–Ni": 2.98}, "neighbours": {"Sr": "5 Ni at 2.98 to 3.50 Å, 7 Si at 3.34 to 3.56 Å and 2 Sr at 3.70 Å", "Ni": "3 Si (2 at 2.21 and 1 at 2.29 Å), 2 Ni at 2.55 Å and 5 Sr at 2.98 to 3.50 Å", "Si": "3 Ni (2 at 2.21 and 1 at 2.29 Å) and 7 Sr at 3.34 to 3.56 Å"}, "shortest_distances_of_other_pairs_Å": {"Si–Si": 3.71}, "lowest_mixture_of_other_formulas": [{"formula": "SrNi5Si3", "space_group": "Cmcm", "share_of_atoms": 0.6, "formation_energy_eV_per_atom": -0.587, "structure_is_from": "Alexandria"}, {"formula": "Sr2Si", "space_group": "Pnma", "share_of_atoms": 0.4, "formation_energy_eV_per_atom": -0.463, "structure_is_from": "the Materials Project"}], "energy_above_that_mixture_meV_per_atom": -2}, "notes_on_the_results": {"notes": ["The crystal lies 13 meV per atom above another structure of this formula, one built by analogy with a form of SrPdSi, in space group P2_13. That structure has a formation energy of −0.552 eV per atom and 20.8 Å³ per atom, and is listed with 12 atoms in its primitive cell. On its own mesh of k-points, that structure's gap is zero in r²SCAN.", "The relaxed crystal is itself among the listed phases, one built by analogy with a form of SrNiGe.", "No lower state came from starting with parallel or opposed spins."]}, "run_times": {"relaxation_and_ground_state": ["The learned potential PET-OMat, first guess at the structure, which DFT may not use (12 atoms): 8 s on 4 vCPUs (Intel Xeon).", "r²SCAN single point, 9 runs (12 atoms): from 14 s (32 k-points, spin-polarised) to 56 s (150 k-points, spin-polarised, light settings) on 4 vCPUs, summing to 5.8 min.", "r²SCAN single point, 3 runs (spin-polarised, light settings): from 19 s to 25 s (both of those: 24 atoms, 81 k-points) on 16 vCPUs (Intel Xeon), summing to 64 s.", "r²SCAN relaxation (12 atoms, 140 k-points, 5 steps): 11 s on 16 vCPUs (Intel Xeon).", "r²SCAN single point with band energies (12 atoms, 180 k-points, bands at 170 k-points): 10 s on 16 vCPUs (Intel Xeon).", "Together these used 46 vCPU-minutes."]}}